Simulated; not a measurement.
{"formula": "BaLaBS4", "space_group": "P2_1/m", "property": "surface energy and band edges", "of": {"face": "(0 0 1)", "termination": "Ba, with S at 0.68 Å beneath it as cut"}, "method": {"name": "r²SCAN on a slab, with HSE06 for the band edges that are marked so", "program": "dft", "known_error": "In our tests on ten faces, ionisation energies were on average 0.4 eV off in HSE06 and 0.8 in r²SCAN, and up to 1.1 and 1.7 too low (MgO), and seven faces' affinities 0.3 and 0.4 eV off on average, and up to 0.9 and 1.2; the surface energy is untested."}, "notes": ["The cut breaks 15.1 Ba–S (3.23 to 3.25 Å) bonds per nm², for the two new faces together.", "The slab is bare and stoichiometric. A learned potential (PET-OMat) chose its cut and starting positions, from which r²SCAN relaxed it, with its middle held. A reconstruction may have been missed.", "The remaining notes are on the crystal's structure and ground state.", "The gap in r²SCAN is typically 20 to 30% too narrow, by our tests."], "values": {"surface_energy_J_per_m2": 0.45, "ionisation_energy_eV": 3.67, "electron_affinity_eV": 1.09, "ionisation_energy_hse06_eV": 4.03, "electron_affinity_hse06_eV": 0.93, "gap_at_face_eV": 2.59, "tensile_surface_stress_averaged_over_directions_N_per_m": 0.7, "outer_atoms_move_out_from_slab_middle_A": {"Ba": -0.36}}, "structure": {"cell": {"a": 6.136, "b": 6.484, "c": 8.634, "beta": 108.96}, "sites": [["Ba", "2e", 0.2011, 0.25, 0.4206], ["La", "2e", 0.281, 0.25, 0.9552], ["B", "2e", 0.6961, 0.25, 0.7986], ["S", "2e", 0.8564, 0.25, 0.0383], ["S", "2e", 0.8943, 0.25, 0.6622], ["S", "4f", 0.4991, 0.509, 0.2482]], "relaxed_in": "r²SCAN", "starting_structure": "a calculated one from the Alexandria database", "slab": {"atoms": 42, "thickness_A": 24.5, "surface_cell": {"a": 6.14, "b": 6.48, "gamma": 90.0}}}, "ground_state": {"method": "r²SCAN", "program": "dft", "energy_above_hull_meV_per_atom": 0, "magnetic_order": "none"}, "run_times": {"this_property": ["The learned potential PET-OMat, first guess at the structure, which DFT may not use (14 atoms): 8 s on 4 vCPUs (Intel Xeon).", "The learned potential PET-OMat, screening and relaxations of candidate slabs, 3 runs (at most 128 atoms): from 32 s (1 face) to 4.4 min (12 faces) on 16 vCPUs (AMD EPYC), summing to 6.1 min.", "r²SCAN relaxation in a fixed cell, 8 runs (cell with vacuum): from 15 s (28 atoms, 9 k-points, 5 steps) to 39 s (70 atoms, 4 k-points, 6 steps) on 16 vCPUs (AMD EPYC), summing to 2.9 min.", "r²SCAN single point, 9 runs (cell with vacuum): from 11 s (28 atoms, 16 k-points) to 22 s (70 atoms, 9 k-points) on 16 vCPUs (AMD EPYC), summing to 2.2 min.", "r²SCAN single point, 6 runs: from 12 s (14 atoms, 54 k-points) to 20 s (28 atoms, 4 k-points, cell with vacuum) on 4 vCPUs (AMD EPYC), summing to 91 s.", "r²SCAN single point with band energies, 4 runs (cell with vacuum): from 24 s (42 atoms, 16 k-points, bands at 16 k-points) to 82 s (70 atoms, 9 k-points, bands at 20 k-points) on 16 vCPUs (AMD EPYC), summing to 2.9 min.", "r²SCAN single point with band energies, 2 runs (14 atoms, bands at 1 k-point): 8 s (24 k-points) and 10 s (30 k-points) on 4 vCPUs (AMD EPYC).", "HSE06 single point with band energies (14 atoms, 30 k-points, bands at 2 k-points): 15 s on 16 vCPUs (AMD EPYC).", "HSE06 single point, 4 runs (4 k-points, cell with vacuum): from 22 s (28 atoms) to 97 s (42 atoms) on 16 vCPUs (AMD EPYC), summing to 2.8 min.", "Together these used 4.7 vCPU-hours.", "These runs were for 4 cuts of its faces together."]}}